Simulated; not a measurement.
{"formula": "SrHf0.25Zr0.75O3", "space_group": "I4/mcm", "property": "random alloy", "of": {"alloy": "SrHf1-xZrxO3", "x": 0.75}, "method": {"name": "r²SCAN on a special quasirandom cell of 120 atoms, at 0 K and without the entropy of mixing; the gap is HSE06's without spin–orbit coupling, self-consistent on one k-point, plus what a dense mesh adds in the end members, and with degenerate band edges averaged", "program": "The DFT code, and icet 4.0 for the arrangement", "known_error": "In our tests on crystals other than halides to which it gave 4 to 6 eV, HSE06 missed 14 measured band gaps by 0.4 eV on average, nearly always too narrow, and 28 edges of absorption by as much, either way."}, "notes": ["In our tests two codes' mixing energies differed by up to 1.3 meV per atom, which here would be 0.03 eV in the interaction parameter.", "The distances are means over each shared site's 6 nearest atoms in the structure that is given, and leave out any bond that the cell has formed since.", "The formation energy is relative to fcc Sr (ferromagnetic in r²SCAN, unlike the real metal; the moments lower that metal by about 8 meV per Sr atom), ω-Zr (lower in r²SCAN than its usual form), hcp Hf and O₂ molecules.", "Coordinates of k are in the reciprocal axes of the conventional cell."], "caution": "Some of these results are doubtful; see the notes after them.", "values": {"band_gap_eV": 5.41, "band_gap_with_spin_orbit_eV": 5.3, "gap_type": "indirect", "valence_top_at": "zone-boundary point k = (0.5, 0.5, 0)", "conduction_bottom_at": "Γ", "least_direct_gap_eV": 5.6, "bowing_at_this_x_eV": null, "end_members_gaps_in_this_structure_eV": {"SrHfO3": 5.72, "SrZrO3": 5.22}, "mixing_energy_meV_per_atom": -4.6, "interaction_parameter_eV_per_shared_site": -0.123, "formation_energy_eV_per_atom": -3.603, "density_g_per_cm3": 5.96, "volume_Å3_per_atom": 13.86, "volume_above_vegards_law_percent": 0.0, "mean_lengths_of_the_given_structures_bonds_Å": {"Hf–O": 2.08, "Zr–O": 2.1}}, "structure": {"cell": {"a": 5.801, "c": 8.237}, "sites": [["Sr", "4b", 0, 0.5, 0.25], [{"Hf": 0.25, "Zr": 0.75}, "4c", 0, 0, 0], ["O", "4a", 0, 0, 0.25], ["O", "8h", 0.2082, 0.7082, 0]], "relaxed_in": "r²SCAN", "starting_structure": "one between the relaxed SrHfO3 and SrZrO3, both begun in the structure of SrHfO3, which is a calculated one from the Materials Project"}, "ground_state": {"method": "r²SCAN", "program": "dft", "energy_above_hull_meV_per_atom": 5}, "notes_on_the_results": {"notes": ["The cell didn't keep the structure that is given, since the atoms of one kind of site moved 0.36 Å together, so its values are those of a distorted form.", "The conduction bottom is the mean of levels that lie up to 0.22 eV apart in this cell.", "The gap with spin–orbit coupling is HSE06's, less the 0.11 eV that the coupling takes from r²SCAN's gap in this cell.", "The bowing has no value, since the cell left the end members' symmetry. Taken as they stand, the gaps would give −0.33 eV.", "By a learned potential, SrHfO3 would distort in this structure and gain 4 meV per atom. Its energy and volume leave that out, while the alloy's cell was free to distort, so the mixing energy may be too low, and the departure from Vegard's law may be the distortion's.", "By a learned potential, SrZrO3 would distort in this structure and gain 6 meV per atom. Its energy and volume leave that out, while the alloy's cell was free to distort, so the mixing energy may be too low, and the departure from Vegard's law may be the distortion's.", "Among measured and predicted phases the hull is of SrZrO3 (Pnma) and SrHfO3 (Pnma), and lies 10 meV per atom below the end members in this structure, from which the mixing energy is taken.", "The structure is the supercell's average, in SrHfO3's symmetry, and the atoms lie up to 0.39 Å from its sites. A learned potential took the relaxation's first steps, and DFT finished it.", "Another structure of this formula, one built by analogy with a form of Sr₄Zr₃TiO₁₂, in space group P-1, lies 4 meV per atom below the crystal, which counts as a tie, and has nearly the same volume."]}, "run_times": {"this_property": ["r²SCAN single point, 3 runs (10 atoms): from 6 s (75 k-points) to 22 s (75 k-points, spin-polarised) on 4 vCPUs, summing to 44 s.", "r²SCAN relaxation (10 atoms, 75 k-points, 5 steps): 9 s on 4 vCPUs (Intel Xeon Platinum 8488C).", "r²SCAN single point with band energies, 2 runs (10 atoms, 75 k-points): 4 s (bands at 17 k-points) and 6 s (bands at 60 k-points) on 4 vCPUs (AMD EPYC 9R45).", "r²SCAN+SOC single point with band energies, 2 runs (10 atoms, 75 k-points): 19 s (bands at 10 k-points) and 26 s (with a search for the band edges over many further k-points) on 4 vCPUs (Intel Xeon).", "The learned potential PET-MAD, first guess at the structure, which DFT may not use (10 atoms): 14 s on 4 vCPUs (AMD EPYC).", "r²SCAN single point, 4 runs (10 atoms): from 7 s (75 k-points, spin-polarised) to 9 s (96 k-points) on 4 vCPUs, summing to 31 s.", "r²SCAN relaxation (10 atoms, 75 k-points, 5 steps): 7 s on 4 vCPUs (Intel Xeon).", "r²SCAN relaxation (120 atoms, 2×2×2 k-mesh, 10 steps): 4.1 min on 16 vCPUs (Intel Xeon).", "r²SCAN single point with band energies, 5 runs (10 atoms): from 4 s (75 k-points, bands at 6 k-points) to 12 s (75 k-points, bands at 60 k-points) on 4 vCPUs (Intel Xeon), summing to 32 s.", "r²SCAN single point with band energies (120 atoms, 1 k-point, bands at 7 k-points): 64 s on 16 vCPUs (Intel Xeon).", "The learned potential PET-MAD, relaxations of the shaken end members, with the choice of their supercell (120 atoms): 4.7 min on 4 vCPUs (AMD EPYC).", "HSE06 single point with band energies, 4 runs (10 atoms, bands at 3 k-points): from 15 s (75 k-points) to 22 s (12 k-points) on 16 vCPUs (Intel Xeon), summing to 68 s.", "icet and the learned potential PET-MAD, search for a special quasirandom structure, and its relaxation to start DFT from (120 atoms): 48 s on 4 vCPUs (AMD EPYC).", "r²SCAN+SOC single point with band energies, 2 runs (10 atoms, 12 k-points, bands at 3 k-points): 11 to 12 s each on 4 vCPUs (Intel Xeon).", "r²SCAN+SOC single point with band energies (120 atoms, 1 k-point, bands at 2 k-points): 1.8 min on 16 vCPUs (Intel Xeon).", "HSE06 single point with unfolded bands (120 atoms, 1 k-point, bands at 3 k-points): 42 min on 16 vCPUs (Intel Xeon).", "Together these used 14 vCPU-hours.", "Of these, the runs added for a random alloy's supercell (methods run: r²SCAN, a learned potential, HSE06, r²SCAN+SOC) used 14 vCPU-hours.", "A calculation may also rest on runs that weren't added for it.", "Its runs, timed or not, include those on its pure end members."]}}